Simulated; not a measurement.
{"formula": "Rb3Cu2CoF9", "space_group": "Cm", "property": "magnetic ground state among collinear orders", "method": {"name": "r²SCAN+U (U = 2.3 eV on Co)", "program": "dft", "known_error": "On oxides and halides with a U in our tests, it told rightly whether a magnet has a net moment or is an antiferromagnet in 158 of 184, missed measured ordered moments by 0.3 μB on average, and gave an order to 10 of 11 that really have none. Its competing phases and elements may have used any of our builds. Put on one zero, their energies agreed within 0.13 meV per atom in nine of ten, but about one magnetic run in fifty ended in another state."}, "notes": ["The moments are spins alone, and a site's is that within a sphere whose radius is about 0.4 of its atom's shortest bond.", "A label such as Cu1 counts that element's sites, in the structure's order.", "With a U, an order of the d orbitals can distort a crystal far more than it really does."], "caution": "Some of these results are doubtful; see the notes after them.", "values": {"magnetic_order": "ferrimagnetic", "kind_of_order_is_decided_in_this_method": true, "net_moment_μB_per_formula_unit": 1.0, "magnetisation_T": 0.056, "site_moments_μB": {"Cu1": -0.75, "Cu2": -0.76, "Co": 2.59, "F2": -0.08, "F5": -0.07, "F1": 0.03, "F3": -0.03}, "list_of_orders_from_another_structure_or_filling": [{"order": "the ground state's order (spins opposed in none of the Cu–Cu pairs at 4.06 Å and all of the Co–Cu pairs at 4.11 Å)", "energy_meV_per_magnetic_atom": -47}, {"order": "spins opposed in none of the Cu–Cu pairs at 4.06 Å and half of the Co–Cu pairs at 4.11 Å", "energy_meV_per_magnetic_atom": -24}, {"order": "spins opposed in 1/3 of the Cu–Cu pairs at 4.06 Å and 2/3 of the Co–Cu pairs at 4.11 Å", "energy_meV_per_magnetic_atom": -9.3}, {"order": "parallel spins", "energy_meV_per_magnetic_atom": 0}, {"order": "spins opposed in all of the Cu–Cu pairs at 4.06 Å and all of the Co–Cu pairs at 4.11 Å", "energy_meV_per_magnetic_atom": 53}]}, "structure": {"cell": {"a": 10.147, "b": 5.774, "c": 7.141, "beta": 91.18}, "sites": [["Rb", "2a", 0, 0, 0], ["Rb", "2a", 0.3277, 0, 0.6676], ["Rb", "2a", 0.6584, 0, 0.3312], ["Cu", "2a", 0.3289, 0, 0.1678], ["Cu", "2a", 0.6668, 0, 0.8305], ["Co", "2a", 0.9914, 0, 0.501], ["F", "2a", 0.1475, 0, 0.3372], ["F", "2a", 0.5202, 0, 0.9858], ["F", "2a", 0.8194, 0, 0.6726], ["F", "4b", 0.0741, 0.2473, 0.6648], ["F", "4b", 0.2572, 0.2383, 0.0044], ["F", "4b", 0.4048, 0.2416, 0.3305]], "relaxed_in": "r²SCAN+U (U = 2.3 eV on Co)", "starting_structure": "a calculated one from the Alexandria database"}, "ground_state": {"method": "r²SCAN+U", "program": "dft", "energy_above_hull_meV_per_atom": 18}, "notes_on_the_results": {"notes": ["By their coarse meshes of k-points, the list's energies can be several meV off.", "The runs in the list of orders had another structure, spin state or filling of the orbitals than the ground state, so their energies don't measure the coupling of its spins.", "The crystal's relaxation began in space group P-3m1 with 15 atoms in the primitive cell, and didn't keep that symmetry.", "Spins are opposed in all of the Co–Cu1 pairs at 4.07 Å and in none of the Cu1–Cu2 pairs at 4.08 Å. The pairs that F bridges at over 140° are Co–F–Cu at 4.07 to 4.21 Å (177 to 179°), all opposed; and Cu–F–Cu at 4.08 Å (177°) and 4.23 Å (177°), all parallel.", "This is the lowest state found from 11 collinear starts. The list's distances and energies, per Cu or Co atom, are from rougher runs with fewer k-points, on the structure to which parallel spins first relaxed. With the two compared states relaxed and with the full k-points, this state lies 41 meV per Cu or Co atom below parallel spins. The list leaves out further states, from −5.5 up. In the list, the states at −47, −24, 0 and +53 are metals.", "Parallel spins gain 62 meV per Cu or Co atom by a distortion that changes the crystal's symmetry, to which an opposed order led, and the comparison allows for that.", "The electrons with a U may settle in several states, and this is the lowest that a search found in this cell. The orbitals with a U have less symmetry than the starting structure, and the atoms were free to follow. A run that starts from free atoms' orbitals, with high parallel spins, ends instead in a metal. That lies 82 meV per atom above the lowest state that a search of the orbitals finds, with both on a starting guess that a learned potential had relaxed and DFT hadn't.", "The crystal has moments on Cu, which has no U, and in our tests on such compounds the gap in r²SCAN+U was typically a third of HSE06's."]}}